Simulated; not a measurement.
{"material": "amorphous Ta₅₀Ti₃₅Bi₁₅ oxide", "nominal_atomic_percent": {"Bi": 4.72, "O": 68.5, "Ta": 15.75, "Ti": 11.02}, "how_its_cells_were_made": "The learned potential PET-MAD-S 1.6 cooled 6 melts of about 99 atoms (starting temperature 3800 to 4300 K) at 83 to 96 K/ps, with its pressure corrected to DFT's, to 45% of their starting temperature, and then to 300 K in a few ps. VASP, in r²SCAN+rVV10 without spin, then relaxed each glass's atoms and volume at 0 K. Springs kept the hot anions from pairing. So fast a quench leaves more disorder than a real glass has, and the composition may really crystallise or unmix.", "cells": 6, "density": {"method": "The volume that VASP's r²SCAN+rVV10 gave after the learned potential's quench.", "known_error": "It was 4% from the measured density (root mean square) in 45 oxide glasses and dense films.", "g_per_cm3": 6.78}, "thermal_conductivity": {"method": "Calculated by the harmonic theory of Allen and Feldman, in r²SCAN+rVV10 without spin, by our plane-wave PAW DFT code. That relaxed each cell's atoms again at its volume, to 0.003 eV/Å, and found its force constants by perturbation theory, at 500 eV and Γ. They were interpolated to 4×4×4 wavevectors, with the long-ranged forces of the Born charges. A mode's diffusivity sums its couplings to the others by the heat flux, and we gave that sum's delta function a Gaussian's standard deviation of 1.1 to 1.2 meV, which is four spacings of the lower half of the modes. The modes have Bose–Einstein statistics, and the structure is frozen at every temperature. Anharmonicity, the long free paths of sound waves, any electrons' heat and a film's interfaces are left out.", "known_error": "It usually reads low, and it failed its check on films. For about 55 bulk oxide glasses at room temperature, it gave a median 0.8 of the measured value, and 0.65 to 1.1 for eight in ten. About a quarter of those were measured as diffusivities, which we multiplied by our own heat capacities. For 19 oxide and nitride films the median was 0.8 too, but that range was 0.5 to 1.6, and it predicted the changes between one laboratory's films no better than assuming none. In–Zn and In–Ga–Zn oxides read 0.45 to 0.75, and no oxide of Hf or Zr could be checked. Other temperatures are nearly unchecked, and the cold values can be much lower still, as Si₃N₄'s was at 100 K.", "numerical_tests": "In tests on three to fourteen oxide cells each, other k-points, a higher cutoff or HSE06 moved the value at 300 K by under 2%. Twice the atoms moved Al₂O₃'s by 2%, and SiO₂'s by −1 ± 8%. VASP's force constants, with our own sum, agreed within 3% in two cells.", "cautions": ["Some of these results are doubtful; see the notes after them."], "at_300_k_w_per_m_k": 0.73, "its_standard_error_over_the_cells": 0.02, "by_cell_at_300_k_w_per_m_k": {"1": 0.734, "2": 0.814, "3": 0.693, "4": 0.768, "5": 0.656, "6": 0.715}, "thermal_diffusivity_at_300_k_mm2_per_s": 0.316, "by_temperature_w_per_m_k": {"100 K": 0.353, "150 K": 0.494, "200 K": 0.598, "250 K": 0.674, "300 K": 0.73, "400 K": 0.802, "500 K": 0.844, "600 K": 0.869}, "notes_on_the_results": {"cautions": ["In cells 2 and 4, some interpolated modes away from Γ are imaginary, and are left out."]}}, "minimum_thermal_conductivity": {"method": "Cahill and Pohl's formula, for comparison, with the speeds of sound from Voigt's averages of VASP's r²SCAN+rVV10 elastic constants. For those a learned potential proposed how the ions follow a strain.", "known_error": "For about 75 oxides and nitrides, the value at 300 K was a median 1.0 times the measured one, and 0.7 to 1.6 for eight in ten. Such cells' Young's moduli average about a fifth under the measured ones, so the speeds are probably a tenth low.", "longitudinal_and_transverse_speeds_km_per_s": [4.35, 2.3], "at_300_k_w_per_m_k": 0.81, "at_high_temperature_w_per_m_k": 0.88}, "thermodynamics": {"method": "Our harmonic sums over the same r²SCAN+rVV10 modes of our DFT code, at constant volume.", "known_error": "They weren't checked against measurements. They leave out anharmonicity, expansion, the glass transition and the configurational entropy.", "heat_capacity_j_per_g_k": {"100 K": 0.145, "150 K": 0.215, "200 K": 0.269, "250 K": 0.31, "300 K": 0.34, "400 K": 0.38, "500 K": 0.403, "600 K": 0.418}, "vibrational_entropy_at_300_k_j_per_k_and_mole_of_atoms": 20.4, "zero_point_energy_mev_per_atom": 70.0}, "vibrations": {"method": "Our sums over the same harmonic r²SCAN+rVV10 modes and Allen–Feldman diffusivities of our DFT code, with the cells pooled. A participation ratio is 1 where all atoms share a mode's energy equally.", "known_error": "They weren't checked against measurements. In four cells of various glasses, VASP's wavenumbers agreed within about 5 cm⁻¹ (root mean square). So small a cell describes the lowest band poorly, and overstates a localised mode's participation ratio.", "columns": ["per cent of the modes", "their mean diffusivity in mm²/s", "per cent of the conductivity at 300 K", "their mean participation ratio at Γ", "per cent of the infrared intensity at Γ, by the Born charges of every cell"], "by_wavenumber_per_cm": {"0 to 50": [2.9, 0.599, 7.2, 0.13, 0.2], "50 to 100": [8.4, 0.387, 13.6, 0.2, 1.0], "100 to 150": [8.2, 0.335, 11.3, 0.32, 1.9], "150 to 200": [8.5, 0.318, 10.8, 0.4, 3.3], "200 to 250": [8.5, 0.314, 10.3, 0.41, 5.7], "250 to 300": [8.1, 0.325, 9.7, 0.41, 8.8], "300 to 350": [7.6, 0.313, 8.3, 0.39, 8.1], "350 to 400": [6.6, 0.29, 6.2, 0.36, 7.0], "400 to 450": [6.6, 0.258, 5.2, 0.32, 7.7], "450 to 500": [5.9, 0.23, 3.8, 0.29, 7.6], "500 to 550": [4.7, 0.213, 2.6, 0.25, 9.3], "550 to 600": [4.3, 0.256, 2.6, 0.23, 11.5], "600 to 650": [4.6, 0.269, 2.6, 0.25, 9.9], "650 to 700": [4.1, 0.252, 2.0, 0.23, 7.8], "700 to 750": [2.1, 0.237, 0.8, 0.19, 3.1], "750 to 800": [1.6, 0.383, 0.9, 0.23, 1.5], "800 to 850": [2.5, 0.319, 1.1, 0.22, 2.3], "850 to 900": [2.3, 0.242, 0.7, 0.17, 1.5], "900 to 950": [1.6, 0.169, 0.3, 0.12, 1.3], "950 to 1000": [0.8, 0.106, 0.1, 0.07, 0.5]}}, "dielectric_response": {"method": "Perturbation theory in r²SCAN+rVV10 by our DFT code, on a shifted 2×2×2 mesh, with the ions' part from the harmonic modes at Γ. One soft mode can dominate that part in a cell, so these are medians over every cell.", "known_error": "These weren't themselves checked against measurements. In 356 oxide cells both constants were a median 2% above those of a method in VASP, whose static constant erred by about 25% against measured oxides. That one was 1.6 to 1.8 times too high for five of nine films with much La or Zr, and only 0.4 to 0.6 of the four highest measured constants, those of Nb₂O₅, SrTa₂O₆, LaLuO₃ and a bismuth borate.", "electronic_dielectric_constant": 4.79, "static_dielectric_constant": 25.7, "mean_born_charges_e": {"Bi": 4.6, "O": -2.62, "Ta": 6.38, "Ti": 5.11}}, "run_times": ["r²SCAN+rVV10 relaxation, perturbation theory with a field and Allen–Feldman sums in our DFT code, 6 runs (98 to 102 atoms): 543 to 718 s each on 16 vCPUs (AMD EPYC)."]}